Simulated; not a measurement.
{"material": "Mo₂B on Ge(110)", "family": "metallic compounds on silicon and germanium", "design": {"semiconductor": "Ge", "face": "(110)", "contact": "Mo2B"}, "name": "Mo₂B on Ge(110)", "semiconductor": "Ge", "semiconductor_face": "(110)", "contact": "Mo2B", "contact_structure": "relaxed from COD 1511240", "contact_space_group": "I4/mcm", "spin": "none, so any magnetic order is left out", "terminating_element": null, "segregated_element": null, "method": "Periodic cells of alternating semiconductor and contact, each with two interfaces and its own orientation of the contact, which takes the strain. The learned potential PET-MAD chose each cell's endings and arrangement. Our DFT code then relaxed all but the semiconductor's middle in r²SCAN (PAW, 480 eV). A barrier joins r²SCAN's Fermi level to the bulk's HSE06 band edges through the electrostatic potential in that middle, with spin–orbit coupling in the valence edge. It and the interface energy are means of the cell's two interfaces. The interface energy is against the bulk semiconductor and the strained contact, whose strain energy is the learned potential's, at the chemical potentials given, which are in the middle of any range that is left free, and against the pure element for any added atoms. That with no reservoir has each cell at the potentials that favour it least, of those that the two crystals allow. A relaxation has settled once its forces are under 0.12 eV/Å and the next step promises under 0.03 eV, or once they are under 0.35 eV/Å and two steps have gained under 0.03 eV.", "check_against_measurements": {"summary": "This method failed its comparison with measurements on such contacts. Against published barriers of 12 compound contacts on Si and Ge, half of them sputtered nitrides and most with one reading, it was 0.30 eV off (root mean square). The difference between two contacts was 0.36 eV off, which is worse than the 0.26 eV of predicting none, and had the right sign in only 7 of 18 pairs that differ by 0.2 eV or more. Three of the nitrides, including the worst miss, had an amorphous layer at the interface, which the calculation lacks, but it fails without them too. SiGe and interface energies are unchecked. So these values are this method's, and aren't known to be a real contact's.", "properties": {}}, "known_limit": "In the comparison with measurements, six of the seven contacts on Ge whose electron barriers were calculated under 0.35 eV measure 0.49 to 0.60 eV. So a low calculated electron barrier on Ge, or a high one for holes, is probably not a real contact's.", "notes": ["every interface is clean and at 0 K; the search lets the outer 3 to 4 Å of each crystal mix, which for a reactive metal can take up most or all of the contact, as that may be only 11 Å thick", "the search is short and can miss the lowest arrangement, and the barriers have no image lowering or band bending", "the k-mesh is shifted to leave out the zone's centre, so states at a band's very edge aren't sampled; a negative barrier means that the Fermi level lies in the band, and its size is rough", "VASP supplied the band edges' small steps from the k-mesh to the true extrema, and the spin–orbit shift"], "caution": "Some of these results are doubtful; see the notes after them.", "electron_barrier_eV": 0.41, "hole_barrier_eV": 0.24, "hse06_band_gap_eV": 0.65, "interface_energy_J_per_m2": 1.52, "interface_energy_with_no_reservoir_J_per_m2": 1.72, "values_are": "means over the cells", "cells_without_a_result": 0, "barrier_standard_error_eV": 0.08, "barrier_standard_error_is": "from the 0.14 eV by which such a contact's cells usually scatter", "chemical_potentials_against_the_elements_eV": {"Ge": 0.0, "Mo": -0.25, "B": -0.49}, "cells": [{"contact_face": "(001)", "contact_strains_percent": [2.5, -3.4], "area_angstrom2": 91.1, "formula": "B28Ge106Mo61", "electron_barrier_eV": 0.31, "hole_barrier_eV": 0.35, "interface_energy_J_per_m2": 1.52, "rough_electron_barriers_at_the_semiconductors_upper_and_lower_faces_from_the_field_in_its_middle_eV": [0.36, 0.25], "k_mesh": [4, 2, 1], "largest_force_eV_per_angstrom": 0.105, "relaxation_settled": true, "thickest_mixed_layer_angstrom": 0.7, "contact_atoms": 89, "contact_atoms_over_3.6_angstrom_from_the_semiconductors": 53, "structure_from_the_learned_potential": {"lattice_angstrom": [[-8.027, 0.0, 0.0], [-4.013, -11.351, 0.0], [3.345, 4.88, 38.153]], "species": ["B", "B", "B", "B", "B", "B", "Mo", "Mo", "Mo", "Mo", "Mo", "Mo", "Mo", "Mo", "Mo", "Mo", "Mo", "Mo", "B", "B", "Ge", "Ge", "Ge", "Ge", "Ge", "Ge", "Ge", "Ge", "Ge", "Mo", "Ge", "Ge", "Ge", "Ge", "Ge", "Ge", "Ge", "Ge", "Ge", "Ge", "Ge", "Ge", "Ge", "Ge", "Ge", "Ge", "Ge", "Ge", "Ge", "Ge", "Ge", "Ge", "Ge", "Ge", "Ge", "Ge", "Ge", "Ge", "Ge", "Ge", "Ge", "Ge", "Ge", "Ge", "Ge", "Ge", "Ge", "Ge", "Ge", "Ge", "Ge", "Ge", "Ge", "Ge", "Ge", "Ge", "Ge", "Ge", "Ge", "Ge", "Ge", "Ge", "Ge", "Ge", "Ge", "Ge", "Ge", "Ge", "Ge", "Ge", "Ge", "Ge", "Ge", "Ge", "Ge", "Ge", "Ge", "Ge", "Ge", "Ge", "Ge", "Ge", "Ge", "Ge", "Ge", "Ge", "Ge", "Ge", "Ge", "Ge", "Ge", "Ge", "Ge", "Ge", "Ge", "Ge", "Ge", "Ge", "Ge", "Ge", "Ge", "Ge", "Ge", "Ge", "Ge", "Ge", "Ge", "B", "B", "Mo", "Mo", "Mo", "Mo", "Mo", "Mo", "Mo", "Mo", "Mo", "Mo", "Mo", "Mo", "B", "B", "B", "B", "B", "B", "Mo", "Mo", "Mo", "Mo", "Mo", "Mo", "Mo", "Mo", "Mo", "Mo", "Mo", "Mo", "B", "B", "B", "B", "B", "B", "Mo", "Mo", "Mo", "Mo", "Mo", "Mo", "Mo", "Mo", "Mo", "Mo", "Mo", "Mo", "B", "B", "B", "B", "B", "B", "Mo", "Mo", "Mo", "Mo", "Mo", "Mo", "Mo", "Mo", "Mo", "Mo", "Mo", "Mo"], "cartesian_positions_angstrom": [[-2.389, -3.464, -15.696], [-10.456, -11.067, -15.711], [-6.426, -7.246, -15.713], [-6.382, -3.538, -15.409], [-10.493, -7.249, -15.435], [-6.441, -11.026, -15.321], [-8.467, -6.637, -14.509], [-9.82, -9.177, -14.449], [-4.459, -0.302, -14.399], [-7.123, -9.025, -14.401], [-3.051, -5.29, -14.398], [-4.458, -7.903, -14.414], [-6.984, -1.62, -14.365], [-1.763, -1.645, -14.294], [-4.37, -2.943, -14.31], [-4.404, -10.491, -14.308], [-8.406, -4.036, -14.309], [-5.785, -5.468, -14.297], [-10.499, -7.244, -13.538], [-6.508, -11.008, -13.422], [-10.386, -10.976, -12.778], [-6.258, -3.399, -12.58], [-2.279, -3.672, -12.557], [-7.432, -5.764, -12.377], [-5.586, -9.197, -12.347], [-4.232, -6.466, -12.339], [-3.578, -1.443, -12.237], [-8.934, -7.874, -12.267], [-8.345, -1.085, -12.193], [-8.168, -10.166, -11.977], [-2.02, -4.271, -10.136], [-5.987, -4.035, -10.083], [-10.014, -10.01, -10.062], [-4.064, -5.623, -10.041], [-6.062, -9.943, -10.01], [-7.936, -5.52, -10.003], [-0.042, -0.025, -9.972], [-3.994, -0.264, -9.934], [-10.025, -8.534, -8.07], [-1.979, -2.914, -8.074], [-8.03, -7.082, -8.071], [-4.012, -7.095, -8.054], [-6.032, -8.487, -8.028], [-6.024, -2.798, -7.996], [-8.053, -1.441, -7.998], [-3.967, -1.526, -7.908], [-10.033, -9.932, -6.02], [-6.02, -9.932, -6.02], [-6.02, -4.257, -6.02], [-2.007, -4.257, -6.02], [-8.027, -5.676, -6.02], [-4.013, -5.676, -6.02], [-8.027, -11.351, -6.02], [-4.013, -11.351, -6.02], [-8.027, -7.095, -4.013], [-4.013, -7.095, -4.013], [-4.013, -1.419, -4.013], [-8.027, -1.419, -4.013], [-6.02, -2.838, -4.013], [-2.007, -2.838, -4.013], [-6.02, -8.514, -4.013], [-10.033, -8.514, -4.013], [-6.02, -4.257, -2.007], [-2.007, -4.257, -2.007], [-6.02, -9.932, -2.007], [-10.033, -9.932, -2.007], [-8.027, -11.351, -2.007], [-4.013, -11.351, -2.007], [-4.013, -5.676, -2.007], [-8.027, -5.676, -2.007], [-4.013, -1.419, 0.0], [-8.027, -1.419, 0.0], [-4.013, -7.095, 0.0], [-8.027, -7.095, 0.0], [-6.02, -8.514, 0.0], [-10.033, -8.514, 0.0], [-2.007, -2.838, 0.0], [-6.02, -2.838, 0.0], [-6.02, -9.932, 2.007], [-10.033, -9.932, 2.007], [-2.007, -4.257, 2.007], [-6.02, -4.257, 2.007], [-4.013, -5.676, 2.007], [-8.027, -5.676, 2.007], [-4.013, -11.351, 2.007], [-8.027, -11.351, 2.007], [-4.013, -7.095, 4.013], [-8.027, -7.095, 4.013], [-8.027, -1.419, 4.013], [-4.013, -1.419, 4.013], [-2.007, -2.838, 4.013], [-6.02, -2.838, 4.013], [-10.033, -8.514, 4.013], [-6.02, -8.514, 4.013], [-2.007, -4.257, 6.02], [-6.02, -4.257, 6.02], [-10.033, -9.932, 6.02], [-6.02, -9.932, 6.02], [-4.013, -11.351, 6.02], [-8.027, -11.351, 6.02], [-8.027, -5.676, 6.02], [-4.013, -5.676, 6.02], [-8.058, -1.452, 7.989], [-6.019, -8.502, 7.989], [-4.006, -7.134, 7.998], [-5.979, -2.782, 7.996], [-2.02, -2.825, 8.006], [-4.006, -1.356, 8.065], [-8.015, -7.112, 8.074], [-10.072, -8.567, 8.113], [-1.845, -4.374, 9.884], [-5.74, -4.189, 9.971], [-3.833, -5.773, 10.005], [-6.142, -9.823, 10.03], [-0.274, -0.161, 10.046], [-8.196, -11.185, 10.024], [-7.755, -5.615, 10.046], [-10.343, -10.0, 10.197], [-9.257, -7.852, 11.942], [-6.053, -8.473, 12.159], [-5.355, -3.193, 12.203], [-0.772, -1.407, 12.215], [-2.147, -3.82, 12.206], [-3.941, -0.528, 12.307], [-7.198, -6.064, 12.459], [-3.367, -6.274, 12.468], [-11.071, -9.944, 12.63], [-7.08, -2.367, 13.399], [-7.065, -9.991, 13.437], [-3.746, -4.21, 14.151], [-9.145, -5.632, 14.171], [-5.179, -6.768, 14.194], [-7.753, -8.039, 14.231], [-9.114, -10.501, 14.264], [-2.374, -0.579, 14.253], [-6.5, -4.357, 14.259], [-5.018, -9.383, 14.284], [-10.524, -8.063, 14.287], [-5.077, -1.757, 14.291], [-7.677, -0.423, 14.315], [-9.072, -2.999, 14.3], [-7.07, -2.394, 15.293], [-7.061, -9.974, 15.278], [-3.146, -6.128, 15.278], [-3.088, -2.4, 15.531], [-7.132, -6.189, 15.572], [-11.087, -9.932, 15.629], [-5.148, -10.565, 16.644], [-9.188, -6.765, 16.588], [-5.142, -3.007, 16.616], [-6.436, -0.564, 16.656], [-6.463, -8.138, 16.616], [-2.454, -4.343, 16.589], [-1.013, -1.782, 16.639], [-9.026, -9.338, 16.628], [-5.056, -5.57, 16.591], [-3.717, -0.43, 16.621], [-3.75, -7.983, 16.633], [-7.759, -4.214, 16.625], [-3.085, -2.39, 17.608], [-11.103, -9.943, 17.609], [-7.114, -6.18, 17.588], [-7.099, -2.39, 18.032], [-7.094, -9.953, 18.039], [-3.088, -6.168, 18.022], [-9.166, -10.546, 19.029], [-5.161, -6.771, 19.01], [-1.147, -2.999, 19.013], [-2.441, -0.576, 19.022], [-10.47, -8.141, 19.028], [-6.457, -4.37, 19.005], [-5.027, -1.778, 19.005], [-5.022, -9.346, 19.032], [-9.046, -5.58, 19.016], [-7.745, -0.406, 19.028], [-7.746, -7.977, 19.021], [-3.732, -4.2, 19.002], [-7.104, -2.389, 19.995], [-7.094, -9.952, 20.008], [-3.09, -6.172, 20.003], [-3.083, -2.392, 20.419], [-11.102, -9.932, 20.45], [-7.106, -6.183, 20.433], [-5.136, -10.557, 21.429], [-9.181, -6.779, 21.448], [-5.161, -3.004, 21.362], [-6.448, -0.553, 21.393], [-6.437, -8.14, 21.416], [-2.454, -4.358, 21.414], [-1.027, -1.777, 21.408], [-9.025, -9.345, 21.446], [-5.03, -5.569, 21.41], [-3.726, -0.426, 21.417], [-3.718, -7.975, 21.455], [-7.766, -4.218, 21.386]]}, "structure_relaxed_in_r2scan": {"lattice_angstrom": [[-8.027, 0.0, 0.0], [-4.013, -11.351, 0.0], [3.343, 4.908, 38.112]], "species": ["B", "B", "B", "B", "B", "B", "Mo", "Mo", "Mo", "Mo", "Mo", "Mo", "Mo", "Mo", "Mo", "Mo", "Mo", "Mo", "B", "B", "Ge", "Ge", "Ge", "Ge", "Ge", "Ge", "Ge", "Ge", "Ge", "Mo", "Ge", "Ge", "Ge", "Ge", "Ge", "Ge", "Ge", "Ge", "Ge", "Ge", "Ge", "Ge", "Ge", "Ge", "Ge", "Ge", "Ge", "Ge", "Ge", "Ge", "Ge", "Ge", "Ge", "Ge", "Ge", "Ge", "Ge", "Ge", "Ge", "Ge", "Ge", "Ge", "Ge", "Ge", "Ge", "Ge", "Ge", "Ge", "Ge", "Ge", "Ge", "Ge", "Ge", "Ge", "Ge", "Ge", "Ge", "Ge", "Ge", "Ge", "Ge", "Ge", "Ge", "Ge", "Ge", "Ge", "Ge", "Ge", "Ge", "Ge", "Ge", "Ge", "Ge", "Ge", "Ge", "Ge", "Ge", "Ge", "Ge", "Ge", "Ge", "Ge", "Ge", "Ge", "Ge", "Ge", "Ge", "Ge", "Ge", "Ge", "Ge", "Ge", "Ge", "Ge", "Ge", "Ge", "Ge", "Ge", "Ge", "Ge", "Ge", "Ge", "Ge", "Ge", "Ge", "Ge", "Ge", "B", "B", "Mo", "Mo", "Mo", "Mo", "Mo", "Mo", "Mo", "Mo", "Mo", "Mo", "Mo", "Mo", "B", "B", "B", "B", "B", "B", "Mo", "Mo", "Mo", "Mo", "Mo", "Mo", "Mo", "Mo", "Mo", "Mo", "Mo", "Mo", "B", "B", "B", "B", "B", "B", "Mo", "Mo", "Mo", "Mo", "Mo", "Mo", "Mo", "Mo", "Mo", "Mo", "Mo", "Mo", "B", "B", "B", "B", "B", "B", "Mo", "Mo", "Mo", "Mo", "Mo", "Mo", "Mo", "Mo", "Mo", "Mo", "Mo", "Mo"], "cartesian_positions_angstrom": [[-2.382, -3.479, -15.68], [-10.455, -11.093, -15.675], [-6.426, -7.26, -15.651], [-6.39, -3.526, -15.382], [-10.49, -7.273, -15.409], [-6.44, -11.038, -15.312], [-8.474, -6.645, -14.502], [-9.829, -9.192, -14.425], [-4.448, -0.326, -14.389], [-7.134, -9.078, -14.36], [-3.053, -5.314, -14.381], [-4.48, -7.914, -14.377], [-7.009, -1.629, -14.295], [-1.764, -1.665, -14.284], [-4.361, -2.927, -14.24], [-4.395, -10.5, -14.324], [-8.391, -4.068, -14.295], [-5.779, -5.44, -14.285], [-10.499, -7.259, -13.521], [-6.469, -11.039, -13.379], [-10.376, -10.974, -12.718], [-6.253, -3.388, -12.52], [-2.253, -3.694, -12.549], [-7.456, -5.775, -12.373], [-5.532, -9.184, -12.324], [-4.248, -6.436, -12.331], [-3.563, -1.434, -12.202], [-8.966, -7.882, -12.248], [-8.38, -1.135, -12.169], [-8.117, -10.159, -11.976], [-2.04, -4.258, -10.128], [-5.99, -4.052, -10.065], [-9.992, -10.057, -10.046], [-4.07, -5.627, -10.016], [-6.063, -9.93, -10.0], [-7.952, -5.502, -9.985], [-0.06, -0.012, -9.966], [-3.996, -0.214, -9.871], [-10.038, -8.539, -8.081], [-1.968, -2.909, -8.059], [-8.053, -7.07, -8.071], [-4.028, -7.107, -8.047], [-6.057, -8.482, -8.024], [-6.021, -2.791, -7.994], [-8.049, -1.438, -7.994], [-3.952, -1.534, -7.885], [-10.033, -9.932, -6.02], [-6.02, -9.932, -6.02], [-6.02, -4.257, -6.02], [-2.007, -4.257, -6.02], [-8.027, -5.676, -6.02], [-4.013, -5.676, -6.02], [-8.027, -11.351, -6.02], [-4.013, -11.351, -6.02], [-8.027, -7.095, -4.013], [-4.013, -7.095, -4.013], [-4.013, -1.419, -4.013], [-8.027, -1.419, -4.013], [-6.02, -2.838, -4.013], [-2.007, -2.838, -4.013], [-6.02, -8.514, -4.013], [-10.033, -8.514, -4.013], [-6.02, -4.257, -2.007], [-2.007, -4.257, -2.007], [-6.02, -9.932, -2.007], [-10.033, -9.932, -2.007], [-8.027, -11.351, -2.007], [-4.013, -11.351, -2.007], [-4.013, -5.676, -2.007], [-8.027, -5.676, -2.007], [-4.013, -1.419, 0.0], [-8.027, -1.419, 0.0], [-4.013, -7.095, 0.0], [-8.027, -7.095, 0.0], [-6.02, -8.514, 0.0], [-10.033, -8.514, 0.0], [-2.007, -2.838, 0.0], [-6.02, -2.838, 0.0], [-6.02, -9.932, 2.007], [-10.033, -9.932, 2.007], [-2.007, -4.257, 2.007], [-6.02, -4.257, 2.007], [-4.013, -5.676, 2.007], [-8.027, -5.676, 2.007], [-4.013, -11.351, 2.007], [-8.027, -11.351, 2.007], [-4.013, -7.095, 4.013], [-8.027, -7.095, 4.013], [-8.027, -1.419, 4.013], [-4.013, -1.419, 4.013], [-2.007, -2.838, 4.013], [-6.02, -2.838, 4.013], [-10.033, -8.514, 4.013], [-6.02, -8.514, 4.013], [-2.007, -4.257, 6.02], [-6.02, -4.257, 6.02], [-10.033, -9.932, 6.02], [-6.02, -9.932, 6.02], [-4.013, -11.351, 6.02], [-8.027, -11.351, 6.02], [-8.027, -5.676, 6.02], [-4.013, -5.676, 6.02], [-8.068, -1.462, 7.986], [-6.02, -8.504, 7.982], [-4.01, -7.138, 7.996], [-5.978, -2.784, 8.001], [-2.022, -2.836, 8.0], [-4.005, -1.364, 8.053], [-8.014, -7.114, 8.074], [-10.075, -8.565, 8.103], [-1.85, -4.385, 9.871], [-5.732, -4.181, 9.98], [-3.837, -5.779, 10.008], [-6.17, -9.835, 10.007], [-0.32, -0.174, 10.03], [-8.207, -11.2, 10.006], [-7.748, -5.619, 10.045], [-10.368, -10.03, 10.155], [-9.247, -7.865, 11.956], [-6.002, -8.452, 12.119], [-5.277, -3.201, 12.208], [-0.86, -1.37, 12.198], [-2.146, -3.844, 12.202], [-3.939, -0.581, 12.288], [-7.173, -6.054, 12.443], [-3.331, -6.287, 12.445], [-11.054, -9.908, 12.579], [-7.077, -2.36, 13.418], [-7.058, -9.966, 13.422], [-3.75, -4.238, 14.168], [-9.117, -5.585, 14.166], [-5.148, -6.763, 14.184], [-7.737, -8.012, 14.199], [-9.1, -10.494, 14.234], [-2.374, -0.537, 14.263], [-6.489, -4.33, 14.226], [-5.011, -9.356, 14.251], [-10.513, -8.042, 14.268], [-5.082, -1.731, 14.292], [-7.677, -0.409, 14.259], [-9.072, -2.994, 14.282], [-7.077, -2.372, 15.302], [-7.06, -9.946, 15.277], [-3.12, -6.121, 15.299], [-3.084, -2.388, 15.47], [-7.119, -6.182, 15.567], [-11.095, -9.919, 15.612], [-5.153, -10.539, 16.63], [-9.173, -6.745, 16.597], [-5.13, -2.989, 16.614], [-6.439, -0.541, 16.629], [-6.458, -8.122, 16.613], [-2.44, -4.31, 16.586], [-1.027, -1.764, 16.637], [-9.021, -9.332, 16.606], [-5.052, -5.571, 16.584], [-3.714, -0.434, 16.609], [-3.739, -7.973, 16.618], [-7.755, -4.208, 16.609], [-3.085, -2.373, 17.639], [-11.102, -9.935, 17.607], [-7.104, -6.156, 17.607], [-7.097, -2.377, 18.009], [-7.089, -9.947, 18.024], [-3.082, -6.152, 18.003], [-9.163, -10.53, 19.012], [-5.156, -6.764, 19.01], [-1.136, -3.0, 19.004], [-2.417, -0.554, 19.015], [-10.457, -8.125, 19.012], [-6.446, -4.346, 18.989], [-5.029, -1.744, 18.984], [-5.007, -9.331, 19.019], [-9.045, -5.563, 19.018], [-7.74, -0.401, 19.012], [-7.749, -7.977, 19.005], [-3.736, -4.203, 18.995], [-7.1, -2.374, 19.994], [-7.082, -9.94, 19.994], [-3.085, -6.161, 19.999], [-3.076, -2.379, 20.39], [-11.106, -9.927, 20.421], [-7.108, -6.181, 20.402], [-5.139, -10.528, 21.428], [-9.181, -6.778, 21.441], [-5.14, -2.991, 21.338], [-6.442, -0.54, 21.37], [-6.441, -8.125, 21.41], [-2.445, -4.339, 21.407], [-1.023, -1.773, 21.396], [-9.023, -9.346, 21.422], [-5.042, -5.553, 21.383], [-3.716, -0.419, 21.398], [-3.71, -7.973, 21.423], [-7.764, -4.217, 21.374]]}}, {"contact_face": "(001)", "contact_strains_percent": [2.5, -3.4], "area_angstrom2": 91.1, "formula": "B30Ge107Mo72", "electron_barrier_eV": 0.49, "hole_barrier_eV": 0.17, "interface_energy_J_per_m2": 1.45, "k_mesh": [6, 2, 1], "largest_force_eV_per_angstrom": 0.117, "relaxation_settled": true, "thickest_mixed_layer_angstrom": 0.0, "contact_atoms": 102, "contact_atoms_over_3.6_angstrom_from_the_semiconductors": 66, "structure_from_the_learned_potential": {"lattice_angstrom": [[0.0, 5.676, 0.0], [-16.053, 0.0, 0.0], [5.526, 0.284, 40.348]], "species": ["Mo", "Mo", "Mo", "Mo", "Mo", "Mo", "Mo", "Mo", "Mo", "Mo", "Mo", "Mo", "B", "B", "B", "B", "B", "B", "Mo", "Mo", "Mo", "Mo", "Mo", "Mo", "Mo", "Mo", "Mo", "Mo", "Mo", "Mo", "Ge", "Ge", "Ge", "Ge", "Ge", "Ge", "Ge", "Ge", "Ge", "Ge", "Ge", "Ge", "Ge", "Ge", "Ge", "Ge", "Ge", "Ge", "Ge", "Ge", "Ge", "Ge", "Ge", "Ge", "Ge", "Ge", "Ge", "Ge", "Ge", "Ge", "Ge", "Ge", "Ge", "Ge", "Ge", "Ge", "Ge", "Ge", "Ge", "Ge", "Ge", "Ge", "Ge", "Ge", "Ge", "Ge", "Ge", "Ge", "Ge", "Ge", "Ge", "Ge", "Ge", "Ge", "Ge", "Ge", "Ge", "Ge", "Ge", "Ge", "Ge", "Ge", "Ge", "Ge", "Ge", "Ge", "Ge", "Ge", "Ge", "Ge", "Ge", "Ge", "Ge", "Ge", "Ge", "Ge", "Ge", "Ge", "Ge", "Ge", "Ge", "Ge", "Ge", "Ge", "Ge", "Ge", "Ge", "Ge", "Ge", "Ge", "Ge", "Ge", "Ge", "Ge", "Ge", "Ge", "Ge", "Ge", "Ge", "Ge", "Ge", "Ge", "Ge", "Ge", "Ge", "Ge", "Ge", "Mo", "Mo", "Mo", "Mo", "Mo", "Mo", "Mo", "Mo", "Mo", "Mo", "Mo", "Mo", "B", "B", "B", "B", "B", "B", "Mo", "Mo", "Mo", "Mo", "Mo", "Mo", "Mo", "Mo", "Mo", "Mo", "Mo", "Mo", "B", "B", "B", "B", "B", "B", "Mo", "Mo", "Mo", "Mo", "Mo", "Mo", "Mo", "Mo", "Mo", "Mo", "Mo", "Mo", "B", "B", "B", "B", "B", "B", "Mo", "Mo", "Mo", "Mo", "Mo", "Mo", "Mo", "Mo", "Mo", "Mo", "Mo", "Mo", "B", "B", "B", "B", "B", "B"], "cartesian_positions_angstrom": [[-3.719, 2.713, -16.66], [-11.826, 3.638, -16.632], [-13.548, 5.668, -16.629], [-5.604, 0.881, -16.627], [-2.836, 5.646, -16.626], [-1.129, 3.627, -16.619], [-10.933, 0.884, -16.62], [-6.48, 3.622, -16.611], [-0.24, 0.885, -16.613], [-9.061, 2.716, -16.595], [-8.183, 5.65, -16.58], [-14.42, 2.741, -16.588], [-4.662, 4.648, -15.616], [-15.372, 4.635, -15.576], [-9.967, 4.633, -15.566], [-1.973, 1.799, -15.344], [-12.691, 1.828, -15.319], [-7.334, 1.767, -15.291], [-11.756, 5.559, -14.388], [-3.78, 0.796, -14.307], [-5.51, 2.837, -14.301], [-2.972, 3.649, -14.279], [-10.882, 2.851, -14.272], [-1.048, 5.588, -14.256], [-14.492, 0.777, -14.251], [-13.649, 3.708, -14.241], [-8.227, 3.612, -14.219], [-6.342, 5.609, -14.212], [-0.245, 2.826, -14.196], [-9.123, 0.76, -14.178], [-12.526, 1.701, -12.784], [-2.061, 1.706, -12.629], [-4.618, 4.665, -12.528], [-15.325, 4.847, -12.42], [-6.877, 1.921, -12.415], [-10.535, 4.763, -12.338], [-7.942, 5.115, -12.126], [-14.793, 2.371, -12.099], [-9.484, 2.434, -12.101], [-1.864, 4.258, -11.99], [-11.954, 0.02, -10.254], [-4.144, 5.57, -10.209], [-2.042, 1.249, -10.155], [-6.051, 1.482, -10.032], [-15.996, 5.571, -10.029], [-14.054, 1.419, -9.922], [-9.988, 1.465, -9.882], [-7.987, 0.054, -9.766], [-2.041, 2.762, -8.127], [-12.031, 4.374, -8.102], [-4.005, 4.277, -8.09], [-5.977, 2.851, -8.012], [-0.029, 4.187, -8.023], [-14.006, 2.901, -7.986], [-10.074, 2.91, -7.957], [-8.011, 4.18, -7.938], [-14.047, 1.419, -6.02], [-10.033, 1.419, -6.02], [-6.02, 1.419, -6.02], [-2.007, 1.419, -6.02], [-12.04, 0.0, -6.02], [-8.027, 0.0, -6.02], [-4.013, 0.0, -6.02], [0.0, 0.0, -6.02], [-12.04, 4.257, -4.013], [-8.027, 4.257, -4.013], [-4.013, 4.257, -4.013], [0.0, 4.257, -4.013], [-10.033, 2.838, -4.013], [-6.02, 2.838, -4.013], [-2.007, 2.838, -4.013], [-14.047, 2.838, -4.013], [-10.033, 1.419, -2.007], [-6.02, 1.419, -2.007], [-2.007, 1.419, -2.007], [-14.047, 1.419, -2.007], [-8.027, 0.0, -2.007], [-4.013, 0.0, -2.007], [0.0, 0.0, -2.007], [-12.04, 0.0, -2.007], [-8.027, 4.257, 0.0], [-4.013, 4.257, 0.0], [0.0, 4.257, 0.0], [-12.04, 4.257, 0.0], [-6.02, 2.838, 0.0], [-2.007, 2.838, 0.0], [-14.047, 2.838, 0.0], [-10.033, 2.838, 0.0], [-6.02, 1.419, 2.007], [-2.007, 1.419, 2.007], [-14.047, 1.419, 2.007], [-10.033, 1.419, 2.007], [-4.013, 0.0, 2.007], [0.0, 0.0, 2.007], [-12.04, 0.0, 2.007], [-8.027, 0.0, 2.007], [-4.013, 4.257, 4.013], [0.0, 4.257, 4.013], [-12.04, 4.257, 4.013], [-8.027, 4.257, 4.013], [-2.007, 2.838, 4.013], [-14.047, 2.838, 4.013], [-10.033, 2.838, 4.013], [-6.02, 2.838, 4.013], [-2.007, 1.419, 6.02], [-14.047, 1.419, 6.02], [-10.033, 1.419, 6.02], [-6.02, 1.419, 6.02], [0.0, 0.0, 6.02], [-12.04, 0.0, 6.02], [-8.027, 0.0, 6.02], [-4.013, 0.0, 6.02], [-9.996, 2.87, 7.952], [-8.008, 4.237, 7.972], [-12.015, 4.229, 7.975], [-14.056, 2.898, 7.997], [-0.01, 4.28, 8.077], [-6.031, 2.807, 8.065], [-4.04, 4.25, 8.093], [-2.018, 2.805, 8.115], [-12.068, 0.119, 9.817], [-10.037, 1.478, 9.926], [-8.075, 5.618, 9.964], [-14.023, 1.638, 10.084], [-15.931, 5.697, 10.101], [-6.114, 1.397, 10.093], [-2.049, 1.28, 10.105], [-4.123, 5.59, 10.186], [-10.267, 2.825, 12.032], [-15.691, 2.608, 12.093], [-7.918, 4.428, 12.128], [-11.601, 5.307, 12.127], [-6.859, 2.054, 12.405], [-12.838, 2.068, 12.417], [-2.076, 2.074, 12.427], [-15.327, 5.056, 12.497], [-4.375, 4.955, 12.578], [-10.78, 1.082, 14.11], [-8.83, 2.959, 14.132], [-11.65, 3.823, 14.144], [-6.18, 3.947, 14.161], [-13.457, 0.187, 14.152], [-8.004, 0.314, 14.158], [-0.169, 1.112, 14.199], [-0.969, 3.928, 14.223], [-3.521, 3.102, 14.245], [-14.282, 3.076, 14.233], [-5.373, 1.121, 14.253], [-2.71, 0.294, 14.27], [-9.816, 4.884, 15.104], [-15.215, 4.935, 15.284], [-4.474, 4.932, 15.35], [-12.505, 2.034, 15.453], [-7.138, 2.118, 15.509], [-1.812, 2.1, 15.584], [-11.547, 0.144, 16.498], [-10.675, 3.086, 16.506], [-8.113, 4.01, 16.523], [-14.32, 1.074, 16.529], [-8.984, 1.059, 16.522], [-6.238, 0.189, 16.558], [-16.045, 3.107, 16.553], [-13.425, 3.992, 16.554], [-5.348, 3.109, 16.585], [-0.873, 0.178, 16.598], [-2.742, 4.008, 16.603], [-3.626, 1.094, 16.602], [-7.175, 2.096, 17.535], [-1.801, 2.093, 17.574], [-12.49, 2.064, 17.51], [-9.833, 4.917, 17.932], [-4.489, 4.93, 17.958], [-15.175, 4.92, 17.94], [-3.538, 3.004, 18.974], [-14.224, 2.996, 18.936], [-8.882, 3.001, 18.927], [-2.659, 0.27, 18.974], [-13.35, 0.27, 18.922], [-8.012, 0.278, 18.942], [-6.315, 3.907, 18.953], [-0.948, 3.899, 18.958], [-11.653, 3.889, 18.925], [-5.442, 1.171, 18.959], [-0.071, 1.17, 18.959], [-10.784, 1.165, 18.921], [-4.489, 4.927, 19.95], [-15.172, 4.92, 19.927], [-9.834, 4.922, 19.914], [-7.162, 2.089, 20.352], [-1.805, 2.082, 20.36], [-12.501, 2.082, 20.336], [-0.854, 0.157, 21.339], [-11.551, 0.165, 21.324], [-6.214, 0.163, 21.34], [-16.03, 3.108, 21.335], [-10.682, 3.115, 21.33], [-5.332, 3.107, 21.34], [-3.63, 1.058, 21.356], [-14.326, 1.057, 21.327], [-8.988, 1.064, 21.328], [-2.756, 4.005, 21.351], [-13.451, 4.008, 21.321], [-8.117, 4.008, 21.337], [-1.805, 2.081, 22.333], [-12.501, 2.082, 22.319], [-7.164, 2.09, 22.337], [-4.471, 4.918, 22.743], [-15.186, 4.924, 22.737], [-9.837, 4.923, 22.74]]}, "structure_relaxed_in_r2scan": {"lattice_angstrom": [[0.0, 5.676, 0.0], [-16.053, 0.0, 0.0], [5.511, 0.286, 40.3]], "species": ["Mo", "Mo", "Mo", "Mo", "Mo", "Mo", "Mo", "Mo", "Mo", "Mo", "Mo", "Mo", "B", "B", "B", "B", "B", "B", "Mo", "Mo", "Mo", "Mo", "Mo", "Mo", "Mo", "Mo", "Mo", "Mo", "Mo", "Mo", "Ge", "Ge", "Ge", "Ge", "Ge", "Ge", "Ge", "Ge", "Ge", "Ge", "Ge", "Ge", "Ge", "Ge", "Ge", "Ge", "Ge", "Ge", "Ge", "Ge", "Ge", "Ge", "Ge", "Ge", "Ge", "Ge", "Ge", "Ge", "Ge", "Ge", "Ge", "Ge", "Ge", "Ge", "Ge", "Ge", "Ge", "Ge", "Ge", "Ge", "Ge", "Ge", "Ge", "Ge", "Ge", "Ge", "Ge", "Ge", "Ge", "Ge", "Ge", "Ge", "Ge", "Ge", "Ge", "Ge", "Ge", "Ge", "Ge", "Ge", "Ge", "Ge", "Ge", "Ge", "Ge", "Ge", "Ge", "Ge", "Ge", "Ge", "Ge", "Ge", "Ge", "Ge", "Ge", "Ge", "Ge", "Ge", "Ge", "Ge", "Ge", "Ge", "Ge", "Ge", "Ge", "Ge", "Ge", "Ge", "Ge", "Ge", "Ge", "Ge", "Ge", "Ge", "Ge", "Ge", "Ge", "Ge", "Ge", "Ge", "Ge", "Ge", "Ge", "Ge", "Ge", "Ge", "Ge", "Mo", "Mo", "Mo", "Mo", "Mo", "Mo", "Mo", "Mo", "Mo", "Mo", "Mo", "Mo", "B", "B", "B", "B", "B", "B", "Mo", "Mo", "Mo", "Mo", "Mo", "Mo", "Mo", "Mo", "Mo", "Mo", "Mo", "Mo", "B", "B", "B", "B", "B", "B", "Mo", "Mo", "Mo", "Mo", "Mo", "Mo", "Mo", "Mo", "Mo", "Mo", "Mo", "Mo", "B", "B", "B", "B", "B", "B", "Mo", "Mo", "Mo", "Mo", "Mo", "Mo", "Mo", "Mo", "Mo", "Mo", "Mo", "Mo", "B", "B", "B", "B", "B", "B"], "cartesian_positions_angstrom": [[-3.736, 2.766, -16.614], [-11.792, 3.679, -16.603], [-13.595, 5.664, -16.605], [-5.604, 0.858, -16.588], [-2.88, 5.643, -16.591], [-1.093, 3.66, -16.583], [-10.93, 0.864, -16.586], [-6.455, 3.648, -16.577], [-0.232, 0.853, -16.579], [-9.094, 2.77, -16.569], [-8.229, 5.651, -16.551], [-14.443, 2.794, -16.56], [-4.67, 4.656, -15.512], [-15.375, 4.645, -15.45], [-9.965, 4.655, -15.431], [-1.979, 1.811, -15.375], [-12.696, 1.852, -15.353], [-7.352, 1.782, -15.324], [-11.787, 5.603, -14.34], [-3.764, 0.808, -14.264], [-5.557, 2.821, -14.246], [-2.967, 3.627, -14.216], [-10.906, 2.869, -14.227], [-1.063, 5.608, -14.204], [-14.474, 0.808, -14.213], [-13.624, 3.709, -14.207], [-8.197, 3.632, -14.195], [-6.372, 5.646, -14.156], [-0.263, 2.814, -14.167], [-9.114, 0.797, -14.134], [-12.526, 1.731, -12.673], [-2.055, 1.742, -12.537], [-4.636, 4.673, -12.497], [-15.287, 4.878, -12.369], [-6.896, 1.954, -12.332], [-10.577, 4.787, -12.279], [-7.966, 5.08, -12.093], [-14.836, 2.358, -12.081], [-9.507, 2.46, -12.068], [-1.851, 4.323, -12.004], [-11.92, 0.033, -10.203], [-4.145, 5.577, -10.19], [-2.038, 1.248, -10.119], [-6.065, 1.462, -9.994], [-15.993, 5.552, -10.009], [-14.046, 1.392, -9.911], [-9.966, 1.472, -9.848], [-7.994, 0.038, -9.745], [-2.041, 2.768, -8.112], [-12.03, 4.354, -8.084], [-4.004, 4.285, -8.081], [-5.976, 2.857, -8.003], [-0.025, 4.176, -8.006], [-14.004, 2.891, -7.985], [-10.069, 2.914, -7.935], [-8.009, 4.178, -7.916], [-14.047, 1.419, -6.02], [-10.033, 1.419, -6.02], [-6.02, 1.419, -6.02], [-2.007, 1.419, -6.02], [-12.04, 0.0, -6.02], [-8.027, 0.0, -6.02], [-4.013, 0.0, -6.02], [0.0, 0.0, -6.02], [-12.04, 4.257, -4.013], [-8.027, 4.257, -4.013], [-4.013, 4.257, -4.013], [0.0, 4.257, -4.013], [-10.033, 2.838, -4.013], [-6.02, 2.838, -4.013], [-2.007, 2.838, -4.013], [-14.047, 2.838, -4.013], [-10.033, 1.419, -2.007], [-6.02, 1.419, -2.007], [-2.007, 1.419, -2.007], [-14.047, 1.419, -2.007], [-8.027, 0.0, -2.007], [-4.013, 0.0, -2.007], [0.0, 0.0, -2.007], [-12.04, 0.0, -2.007], [-8.027, 4.257, 0.0], [-4.013, 4.257, 0.0], [0.0, 4.257, 0.0], [-12.04, 4.257, 0.0], [-6.02, 2.838, 0.0], [-2.007, 2.838, 0.0], [-14.047, 2.838, 0.0], [-10.033, 2.838, 0.0], [-6.02, 1.419, 2.007], [-2.007, 1.419, 2.007], [-14.047, 1.419, 2.007], [-10.033, 1.419, 2.007], [-4.013, 0.0, 2.007], [0.0, 0.0, 2.007], [-12.04, 0.0, 2.007], [-8.027, 0.0, 2.007], [-4.013, 4.257, 4.013], [0.0, 4.257, 4.013], [-12.04, 4.257, 4.013], [-8.027, 4.257, 4.013], [-2.007, 2.838, 4.013], [-14.047, 2.838, 4.013], [-10.033, 2.838, 4.013], [-6.02, 2.838, 4.013], [-2.007, 1.419, 6.02], [-14.047, 1.419, 6.02], [-10.033, 1.419, 6.02], [-6.02, 1.419, 6.02], [0.0, 0.0, 6.02], [-12.04, 0.0, 6.02], [-8.027, 0.0, 6.02], [-4.013, 0.0, 6.02], [-9.983, 2.877, 7.934], [-7.999, 4.238, 7.957], [-12.013, 4.208, 7.956], [-14.06, 2.891, 7.986], [-0.011, 4.275, 8.067], [-6.021, 2.821, 8.049], [-4.035, 4.266, 8.091], [-2.017, 2.81, 8.104], [-12.022, 0.098, 9.788], [-10.01, 1.461, 9.879], [-8.045, 5.623, 9.94], [-13.975, 1.572, 10.022], [-15.93, 5.704, 10.08], [-6.115, 1.433, 10.083], [-2.036, 1.311, 10.1], [-4.117, 5.631, 10.164], [-10.323, 2.706, 12.003], [-15.7, 2.615, 12.06], [-7.959, 4.459, 12.11], [-11.61, 5.346, 12.131], [-6.869, 2.093, 12.379], [-12.852, 2.103, 12.369], [-2.069, 2.098, 12.43], [-15.34, 5.076, 12.437], [-4.41, 4.947, 12.507], [-10.77, 1.079, 14.124], [-8.873, 3.006, 14.092], [-11.632, 3.86, 14.132], [-6.183, 3.991, 14.129], [-13.483, 0.191, 14.126], [-8.048, 0.32, 14.142], [-0.178, 1.112, 14.156], [-0.972, 3.96, 14.198], [-3.546, 3.144, 14.208], [-14.304, 3.099, 14.185], [-5.389, 1.156, 14.235], [-2.769, 0.29, 14.224], [-9.822, 4.898, 15.17], [-15.236, 4.959, 15.323], [-4.503, 4.947, 15.406], [-12.519, 2.042, 15.347], [-7.167, 2.162, 15.418], [-1.832, 2.111, 15.504], [-11.589, 0.187, 16.492], [-10.729, 3.081, 16.499], [-8.115, 3.997, 16.507], [-14.303, 1.108, 16.513], [-8.966, 1.094, 16.515], [-6.269, 0.252, 16.538], [-16.09, 3.105, 16.54], [-13.437, 3.973, 16.519], [-5.403, 3.109, 16.569], [-0.897, 0.232, 16.575], [-2.753, 3.987, 16.577], [-3.613, 1.124, 16.584], [-7.199, 2.116, 17.625], [-1.817, 2.112, 17.652], [-12.509, 2.089, 17.601], [-9.858, 4.937, 17.81], [-4.514, 4.957, 17.836], [-15.19, 4.935, 17.818], [-3.57, 3.069, 18.949], [-14.263, 3.049, 18.915], [-8.924, 3.06, 18.911], [-2.719, 0.274, 18.953], [-13.412, 0.267, 18.915], [-8.075, 0.275, 18.93], [-6.302, 3.946, 18.93], [-0.933, 3.944, 18.943], [-11.642, 3.93, 18.914], [-5.442, 1.158, 18.937], [-0.078, 1.147, 18.944], [-10.787, 1.15, 18.909], [-4.513, 4.947, 20.034], [-15.194, 4.937, 20.025], [-9.862, 4.942, 20.006], [-7.186, 2.107, 20.231], [-1.827, 2.103, 20.241], [-12.527, 2.1, 20.218], [-0.894, 0.211, 21.331], [-11.595, 0.222, 21.315], [-6.256, 0.218, 21.329], [-16.091, 3.104, 21.323], [-10.742, 3.106, 21.31], [-5.396, 3.1, 21.32], [-3.616, 1.098, 21.338], [-14.312, 1.096, 21.319], [-8.971, 1.108, 21.314], [-2.764, 3.987, 21.335], [-13.457, 3.985, 21.316], [-8.126, 3.988, 21.319], [-1.835, 2.102, 22.428], [-12.52, 2.1, 22.424], [-7.187, 2.113, 22.436], [-4.495, 4.936, 22.621], [-15.208, 4.939, 22.625], [-9.861, 4.941, 22.611]]}}, {"contact_face": "(110)", "contact_strains_percent": [1.1, -3.1], "area_angstrom2": 91.1, "formula": "B30Ge95Mo70", "electron_barrier_eV": 0.44, "hole_barrier_eV": 0.21, "interface_energy_J_per_m2": 1.6, "depth_of_the_deepest_atom_whose_bonding_differs_from_the_bulks_angstrom": 3.8, "k_mesh": [4, 2, 1], "largest_force_eV_per_angstrom": 0.048, "relaxation_settled": true, "thickest_mixed_layer_angstrom": 0.0, "contact_atoms": 100, "contact_atoms_over_3.6_angstrom_from_the_semiconductors": 70, "structure_from_the_learned_potential": {"lattice_angstrom": [[-8.027, 0.0, 0.0], [-4.013, -11.351, 0.0], [3.471, -0.746, 36.947]], "species": ["Mo", "Mo", "Mo", "Mo", "Mo", "B", "B", "B", "B", "B", "B", "B", "B", "B", "B", "Mo", "Mo", "Mo", "Mo", "Mo", "Mo", "Mo", "Mo", "Mo", "Mo", "Mo", "Mo", "Mo", "Mo", "Mo", "Ge", "Ge", "Ge", "Ge", "Ge", "Ge", "Ge", "Ge", "Ge", "Ge", "Ge", "Ge", "Ge", "Ge", "Ge", "Ge", "Ge", "Ge", "Ge", "Ge", "Ge", "Ge", "Ge", "Ge", "Ge", "Ge", "Ge", "Ge", "Ge", "Ge", "Ge", "Ge", "Ge", "Ge", "Ge", "Ge", "Ge", "Ge", "Ge", "Ge", "Ge", "Ge", "Ge", "Ge", "Ge", "Ge", "Ge", "Ge", "Ge", "Ge", "Ge", "Ge", "Ge", "Ge", "Ge", "Ge", "Ge", "Ge", "Ge", "Ge", "Ge", "Ge", "Ge", "Ge", "Ge", "Ge", "Ge", "Ge", "Ge", "Ge", "Ge", "Ge", "Ge", "Ge", "Ge", "Ge", "Ge", "Ge", "Ge", "Ge", "Ge", "Ge", "Ge", "Ge", "Ge", "Ge", "Ge", "Ge", "Ge", "Ge", "Ge", "Ge", "Ge", "Ge", "Ge", "Mo", "Mo", "Mo", "Mo", "Mo", "Mo", "Mo", "Mo", "Mo", "Mo", "Mo", "Mo", "Mo", "Mo", "Mo", "B", "B", "B", "B", "B", "B", "B", "B", "B", "B", "Mo", "Mo", "Mo", "Mo", "Mo", "Mo", "Mo", "Mo", "Mo", "Mo", "Mo", "Mo", "Mo", "Mo", "Mo", "Mo", "Mo", "Mo", "Mo", "Mo", "B", "B", "B", "B", "B", "B", "B", "B", "B", "B", "Mo", "Mo", "Mo", "Mo", "Mo", "Mo", "Mo", "Mo", "Mo", "Mo", "Mo", "Mo", "Mo", "Mo", "Mo"], "cartesian_positions_angstrom": [[-3.811, -3.821, -15.169], [-7.813, -6.075, -15.111], [-7.843, -1.506, -15.121], [-3.8, -8.346, -15.081], [-7.793, -10.615, -15.092], [-5.663, -0.55, -14.516], [-4.011, -1.502, -14.506], [-1.665, -2.817, -14.505], [-9.679, -7.373, -14.481], [-4.038, -6.039, -14.474], [-8.042, -3.765, -14.493], [-8.024, -8.315, -14.459], [-5.686, -5.099, -14.472], [-4.024, -10.573, -14.426], [-5.656, -9.631, -14.394], [-5.901, -2.789, -13.958], [-1.886, -5.072, -13.907], [-9.885, -9.615, -13.84], [-5.902, -7.337, -13.847], [-1.885, -0.515, -13.763], [-3.224, -2.824, -12.743], [-7.132, -0.449, -12.619], [-3.16, -7.269, -12.632], [-7.186, -4.913, -12.589], [-7.187, -9.5, -12.557], [-4.514, -0.493, -12.48], [-8.566, -2.734, -12.518], [-8.541, -7.262, -12.467], [-4.544, -5.024, -12.467], [-4.466, -9.579, -12.36], [-5.856, -2.548, -11.463], [-1.819, -4.986, -11.377], [-5.685, -7.34, -11.309], [-9.884, -9.231, -11.191], [-2.325, -1.243, -11.06], [-0.198, -0.298, -10.267], [-7.583, -6.187, -10.128], [-5.934, -9.709, -10.065], [-8.145, -10.975, -10.022], [-5.827, -4.353, -9.877], [-3.377, -4.998, -9.494], [-9.936, -8.751, -8.277], [-2.287, -2.986, -8.124], [-8.221, -1.499, -8.062], [-4.129, -1.316, -8.068], [-6.124, -2.778, -7.982], [-5.836, -8.416, -7.967], [-3.736, -7.062, -8.035], [-7.996, -7.229, -7.942], [-10.033, -9.932, -6.02], [-6.02, -9.932, -6.02], [-6.02, -4.257, -6.02], [-2.007, -4.257, -6.02], [-8.027, -5.676, -6.02], [-4.013, -5.676, -6.02], [-8.027, -11.351, -6.02], [-4.013, -11.351, -6.02], [-8.027, -7.095, -4.013], [-4.013, -7.095, -4.013], [-4.013, -1.419, -4.013], [-8.027, -1.419, -4.013], [-6.02, -2.838, -4.013], [-2.007, -2.838, -4.013], [-6.02, -8.514, -4.013], [-10.033, -8.514, -4.013], [-6.02, -4.257, -2.007], [-2.007, -4.257, -2.007], [-6.02, -9.932, -2.007], [-10.033, -9.932, -2.007], [-8.027, -11.351, -2.007], [-4.013, -11.351, -2.007], [-4.013, -5.676, -2.007], [-8.027, -5.676, -2.007], [-4.013, -1.419, 0.0], [-8.027, -1.419, 0.0], [-4.013, -7.095, 0.0], [-8.027, -7.095, 0.0], [-6.02, -8.514, 0.0], [-10.033, -8.514, 0.0], [-2.007, -2.838, 0.0], [-6.02, -2.838, 0.0], [-6.02, -9.932, 2.007], [-10.033, -9.932, 2.007], [-2.007, -4.257, 2.007], [-6.02, -4.257, 2.007], [-4.013, -5.676, 2.007], [-8.027, -5.676, 2.007], [-4.013, -11.351, 2.007], [-8.027, -11.351, 2.007], [-4.013, -7.095, 4.013], [-8.027, -7.095, 4.013], [-8.027, -1.419, 4.013], [-4.013, -1.419, 4.013], [-2.007, -2.838, 4.013], [-6.02, -2.838, 4.013], [-10.033, -8.514, 4.013], [-6.02, -8.514, 4.013], [-2.007, -4.257, 6.02], [-6.02, -4.257, 6.02], [-10.033, -9.932, 6.02], [-6.02, -9.932, 6.02], [-4.013, -11.351, 6.02], [-8.027, -11.351, 6.02], [-8.027, -5.676, 6.02], [-4.013, -5.676, 6.02], [-1.964, -2.636, 7.935], [-6.207, -2.711, 7.946], [-4.109, -1.449, 7.935], [-7.944, -7.237, 7.971], [-10.02, -8.566, 7.975], [-3.914, -7.052, 8.074], [-5.891, -8.593, 8.099], [-8.067, -1.078, 8.29], [-4.204, -0.121, 10.034], [-2.84, -5.954, 10.117], [-6.046, -10.111, 10.13], [-5.89, -3.85, 10.1], [-10.132, -9.729, 10.172], [-2.353, -3.495, 10.212], [-8.33, -6.5, 10.27], [-0.367, -0.33, 11.287], [-8.128, -4.258, 11.303], [-8.12, -8.913, 11.381], [-4.38, -2.318, 11.413], [-4.584, -6.988, 11.505], [-9.737, -11.395, 12.472], [-1.675, -2.339, 12.526], [-5.694, -9.137, 12.562], [-5.651, -4.606, 12.58], [-9.812, -6.878, 12.562], [-11.102, -9.161, 12.636], [-3.046, -0.114, 12.648], [-7.085, -6.83, 12.661], [-7.013, -2.29, 12.685], [-3.08, -4.668, 12.705], [-4.341, -11.337, 13.92], [-8.355, -4.558, 13.893], [-8.359, -9.08, 13.913], [-4.33, -2.278, 13.952], [-4.352, -6.814, 14.022], [-10.224, -10.372, 14.508], [-8.569, -11.319, 14.502], [-2.195, -1.287, 14.536], [-6.218, -3.554, 14.549], [-8.545, -2.242, 14.537], [-8.571, -6.786, 14.535], [-6.245, -8.083, 14.558], [-2.199, -5.839, 14.556], [-4.548, -9.052, 14.58], [-4.541, -4.511, 14.592], [-6.417, -1.244, 15.179], [-6.432, -10.334, 15.181], [-2.394, -3.532, 15.183], [-10.425, -8.084, 15.198], [-6.443, -5.778, 15.218], [-3.702, -5.732, 16.48], [-7.714, -3.453, 16.462], [-3.698, -1.184, 16.468], [-3.701, -10.273, 16.462], [-7.718, -8.001, 16.472], [-5.063, -3.48, 16.601], [-1.048, -1.212, 16.583], [-9.074, -10.299, 16.576], [-5.071, -8.031, 16.61], [-9.079, -5.758, 16.583], [-2.344, -3.413, 17.867], [-6.354, -1.143, 17.872], [-6.355, -10.229, 17.874], [-10.366, -7.966, 17.877], [-6.358, -5.69, 17.878], [-8.221, -2.424, 18.502], [-8.234, -11.501, 18.514], [-4.204, -9.244, 18.517], [-8.231, -6.97, 18.51], [-4.217, -4.695, 18.506], [-6.564, -3.375, 18.51], [-2.55, -1.102, 18.511], [-10.564, -10.197, 18.519], [-6.564, -7.925, 18.516], [-2.541, -5.655, 18.512], [-8.433, -4.66, 19.133], [-4.42, -2.382, 19.146], [-4.415, -11.47, 19.152], [-8.43, -9.204, 19.157], [-4.416, -6.937, 19.149], [-5.712, -4.591, 20.417], [-1.694, -2.318, 20.404], [-9.721, -11.398, 20.466], [-5.703, -9.137, 20.433], [-9.726, -6.871, 20.424], [-7.069, -2.341, 20.547], [-3.054, -0.073, 20.56], [-11.08, -9.164, 20.566], [-7.071, -6.899, 20.549], [-3.065, -4.62, 20.536]]}, "structure_relaxed_in_r2scan": {"lattice_angstrom": [[-8.027, 0.0, 0.0], [-4.013, -11.351, 0.0], [3.477, -0.793, 36.967]], "species": ["Mo", "Mo", "Mo", "Mo", "Mo", "B", "B", "B", "B", "B", "B", "B", "B", "B", "B", "Mo", "Mo", "Mo", "Mo", "Mo", "Mo", "Mo", "Mo", "Mo", "Mo", "Mo", "Mo", "Mo", "Mo", "Mo", "Ge", "Ge", "Ge", "Ge", "Ge", "Ge", "Ge", "Ge", "Ge", "Ge", "Ge", "Ge", "Ge", "Ge", "Ge", "Ge", "Ge", "Ge", "Ge", "Ge", "Ge", "Ge", "Ge", "Ge", "Ge", "Ge", "Ge", "Ge", "Ge", "Ge", "Ge", "Ge", "Ge", "Ge", "Ge", "Ge", "Ge", "Ge", "Ge", "Ge", "Ge", "Ge", "Ge", "Ge", "Ge", "Ge", "Ge", "Ge", "Ge", "Ge", "Ge", "Ge", "Ge", "Ge", "Ge", "Ge", "Ge", "Ge", "Ge", "Ge", "Ge", "Ge", "Ge", "Ge", "Ge", "Ge", "Ge", "Ge", "Ge", "Ge", "Ge", "Ge", "Ge", "Ge", "Ge", "Ge", "Ge", "Ge", "Ge", "Ge", "Ge", "Ge", "Ge", "Ge", "Ge", "Ge", "Ge", "Ge", "Ge", "Ge", "Ge", "Ge", "Ge", "Ge", "Ge", "Mo", "Mo", "Mo", "Mo", "Mo", "Mo", "Mo", "Mo", "Mo", "Mo", "Mo", "Mo", "Mo", "Mo", "Mo", "B", "B", "B", "B", "B", "B", "B", "B", "B", "B", "Mo", "Mo", "Mo", "Mo", "Mo", "Mo", "Mo", "Mo", "Mo", "Mo", "Mo", "Mo", "Mo", "Mo", "Mo", "Mo", "Mo", "Mo", "Mo", "Mo", "B", "B", "B", "B", "B", "B", "B", "B", "B", "B", "Mo", "Mo", "Mo", "Mo", "Mo", "Mo", "Mo", "Mo", "Mo", "Mo", "Mo", "Mo", "Mo", "Mo", "Mo"], "cartesian_positions_angstrom": [[-3.856, -3.794, -15.191], [-7.852, -6.068, -15.105], [-7.878, -1.49, -15.126], [-3.843, -8.332, -15.08], [-7.832, -10.594, -15.094], [-5.706, -0.518, -14.537], [-4.036, -1.474, -14.535], [-1.715, -2.78, -14.535], [-9.712, -7.351, -14.494], [-4.071, -6.025, -14.496], [-8.062, -3.754, -14.516], [-8.041, -8.304, -14.456], [-5.739, -5.066, -14.482], [-4.043, -10.561, -14.423], [-5.703, -9.591, -14.392], [-5.933, -2.745, -13.983], [-1.912, -5.035, -13.965], [-9.911, -9.581, -13.878], [-5.929, -7.29, -13.859], [-1.903, -0.463, -13.802], [-3.281, -2.798, -12.776], [-7.139, -0.42, -12.596], [-3.199, -7.253, -12.638], [-7.262, -4.889, -12.568], [-7.223, -9.467, -12.534], [-4.554, -0.452, -12.459], [-8.589, -2.71, -12.543], [-8.559, -7.217, -12.446], [-4.562, -4.983, -12.498], [-4.475, -9.533, -12.362], [-5.896, -2.556, -11.471], [-1.91, -4.935, -11.419], [-5.612, -7.314, -11.278], [-9.886, -9.228, -11.207], [-2.284, -1.148, -11.175], [-0.185, -0.201, -10.238], [-7.482, -6.19, -10.128], [-5.924, -9.7, -10.038], [-8.062, -11.053, -9.981], [-5.758, -4.391, -9.884], [-3.302, -4.978, -9.446], [-9.945, -8.746, -8.291], [-2.252, -2.969, -8.105], [-8.195, -1.488, -8.073], [-4.102, -1.352, -8.027], [-6.105, -2.789, -7.995], [-5.849, -8.392, -7.962], [-3.749, -7.049, -8.053], [-8.011, -7.22, -7.958], [-10.033, -9.932, -6.02], [-6.02, -9.932, -6.02], [-6.02, -4.257, -6.02], [-2.007, -4.257, -6.02], [-8.027, -5.676, -6.02], [-4.013, -5.676, -6.02], [-8.027, -11.351, -6.02], [-4.013, -11.351, -6.02], [-8.027, -7.095, -4.013], [-4.013, -7.095, -4.013], [-4.013, -1.419, -4.013], [-8.027, -1.419, -4.013], [-6.02, -2.838, -4.013], [-2.007, -2.838, -4.013], [-6.02, -8.514, -4.013], [-10.033, -8.514, -4.013], [-6.02, -4.257, -2.007], [-2.007, -4.257, -2.007], [-6.02, -9.932, -2.007], [-10.033, -9.932, -2.007], [-8.027, -11.351, -2.007], [-4.013, -11.351, -2.007], [-4.013, -5.676, -2.007], [-8.027, -5.676, -2.007], [-4.013, -1.419, 0.0], [-8.027, -1.419, 0.0], [-4.013, -7.095, 0.0], [-8.027, -7.095, 0.0], [-6.02, -8.514, 0.0], [-10.033, -8.514, 0.0], [-2.007, -2.838, 0.0], [-6.02, -2.838, 0.0], [-6.02, -9.932, 2.007], [-10.033, -9.932, 2.007], [-2.007, -4.257, 2.007], [-6.02, -4.257, 2.007], [-4.013, -5.676, 2.007], [-8.027, -5.676, 2.007], [-4.013, -11.351, 2.007], [-8.027, -11.351, 2.007], [-4.013, -7.095, 4.013], [-8.027, -7.095, 4.013], [-8.027, -1.419, 4.013], [-4.013, -1.419, 4.013], [-2.007, -2.838, 4.013], [-6.02, -2.838, 4.013], [-10.033, -8.514, 4.013], [-6.02, -8.514, 4.013], [-2.007, -4.257, 6.02], [-6.02, -4.257, 6.02], [-10.033, -9.932, 6.02], [-6.02, -9.932, 6.02], [-4.013, -11.351, 6.02], [-8.027, -11.351, 6.02], [-8.027, -5.676, 6.02], [-4.013, -5.676, 6.02], [-1.948, -2.624, 7.935], [-6.187, -2.713, 7.935], [-4.102, -1.445, 7.947], [-7.923, -7.223, 7.984], [-9.974, -8.573, 7.989], [-3.865, -7.064, 8.048], [-5.869, -8.584, 8.101], [-8.03, -1.079, 8.276], [-4.204, -0.119, 10.032], [-2.847, -5.937, 10.092], [-6.083, -10.134, 10.117], [-5.896, -3.88, 10.088], [-10.118, -9.788, 10.181], [-2.352, -3.494, 10.224], [-8.371, -6.422, 10.274], [-0.425, -0.289, 11.343], [-8.101, -4.224, 11.299], [-8.132, -8.894, 11.39], [-4.395, -2.353, 11.405], [-4.558, -6.991, 11.51], [-9.742, -11.421, 12.509], [-1.688, -2.38, 12.542], [-5.71, -9.167, 12.58], [-5.654, -4.619, 12.583], [-9.846, -6.919, 12.574], [-11.136, -9.189, 12.645], [-3.056, -0.135, 12.691], [-7.071, -6.845, 12.647], [-7.032, -2.273, 12.685], [-3.094, -4.68, 12.699], [-4.363, -11.378, 13.962], [-8.361, -4.575, 13.913], [-8.378, -9.125, 13.935], [-4.341, -2.309, 13.972], [-4.381, -6.848, 14.044], [-10.253, -10.385, 14.527], [-8.573, -11.347, 14.529], [-2.208, -1.299, 14.567], [-6.245, -3.559, 14.546], [-8.543, -2.265, 14.567], [-8.57, -6.815, 14.52], [-6.274, -8.091, 14.579], [-2.212, -5.844, 14.552], [-4.549, -9.078, 14.612], [-4.54, -4.54, 14.601], [-6.415, -1.259, 15.201], [-6.439, -10.351, 15.192], [-2.411, -3.551, 15.177], [-10.437, -8.088, 15.209], [-6.446, -5.795, 15.213], [-3.712, -5.743, 16.495], [-7.723, -3.472, 16.474], [-3.705, -1.198, 16.488], [-3.718, -10.289, 16.484], [-7.74, -8.016, 16.477], [-5.081, -3.495, 16.608], [-1.052, -1.226, 16.607], [-9.088, -10.328, 16.591], [-5.086, -8.05, 16.631], [-9.092, -5.784, 16.587], [-2.364, -3.442, 17.862], [-6.378, -1.169, 17.887], [-6.383, -10.253, 17.885], [-10.398, -7.996, 17.876], [-6.368, -5.721, 17.879], [-8.251, -2.438, 18.507], [-8.268, -11.506, 18.526], [-4.236, -9.251, 18.526], [-8.263, -6.973, 18.509], [-4.247, -4.698, 18.507], [-6.563, -3.408, 18.516], [-2.552, -1.127, 18.528], [-10.566, -10.225, 18.531], [-6.567, -7.949, 18.523], [-2.54, -5.686, 18.517], [-8.447, -4.671, 19.137], [-4.424, -2.39, 19.162], [-4.427, -11.477, 19.166], [-8.44, -9.205, 19.173], [-4.427, -6.94, 19.17], [-5.737, -4.611, 20.417], [-1.714, -2.339, 20.402], [-9.74, -11.407, 20.487], [-5.731, -9.158, 20.438], [-9.746, -6.89, 20.428], [-7.09, -2.35, 20.549], [-3.079, -0.089, 20.571], [-11.109, -9.192, 20.579], [-7.092, -6.928, 20.547], [-3.094, -4.653, 20.537]]}}], "notes_on_the_results": {"notes": ["at electron barriers under 0.28 eV the Fermi level is inside r²SCAN's own conduction band, whose electrons may hold the barrier up", "the search could add or remove atoms at the chemical potentials given, as if from a reservoir, and the interface energy includes what that gained; had the two crystals been their only source, with pure elements left over, the same cells would give 1.72 J/m², or less if those elements reacted in turn"]}, "run_times": ["structure search with the learned potential PET-MAD, 5 runs (195 to 212 atoms): 807 to 1,261 s each on 16 vCPUs (AMD EPYC).", "r²SCAN relaxation in our DFT code, 2 runs (195 atoms): 347 to 412 s each on 16 vCPUs (AMD EPYC).", "r²SCAN single point in our DFT code (195 atoms): 582 s on 60 vCPUs (Intel Xeon).", "r²SCAN relaxation in our DFT code (209 atoms): 525 s on 60 vCPUs (AMD EPYC).", "r²SCAN single point in our DFT code, 2 runs (195 to 209 atoms): 253 to 370 s each on 60 vCPUs (Intel Xeon)."]}